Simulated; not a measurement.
{"fragment": "SiH3Cl", "formula": "SiH3Cl", "covered_by": "CH2CHCH2*, 6 in the cell, or 5.2 a nm²", "face": "NiSi₂(111)", "about": "Part of a network of reactions for the thermal atomic layer deposition of NiSi2 on itself. The slab was cut from the crystal at rev-vdW-DF2's lattice (a = 5.437 Å), and is 10.9 Å thick, with its lowest 50% of atoms held and Si outermost. In rev-vdW-DF2 it had the lowest surface energy of 18 endings of 9 low-index faces that aren't polar, each in its smallest cell, at chemical potentials midway between those of the film's equilibria with its two neighbouring solids. In rev-vdW-DF2's tests of this slab with Cl, CO and an adatom, a finer k-mesh than the energies' moved an energy of adsorption by up to 0.02 eV (2.5%), a wider cell (where the site was the same) by 0.009 eV (1.1%), and more held layers by 0.01 eV (1.2%), where the percentages are of those energies' mean size.", "method": "Plane-wave PAW DFT in our DFT code. rev-vdW-DF2 made the structures and vibrations, from starts that learned potentials proposed, and r²SCAN+rVV10, optB88-vdW and RPBE are single points on those structures. optB88-vdW is close kin to rev-vdW-DF2, so their agreement shows little. RPBE has no dispersion, so it binds large fragments too weakly, to the slab and to each other. A star marks what is adsorbed. Energies are electronic, with no zero-point energy unless they say so. PET-MAD ran with D3 dispersion. The slab is Ni36Si72, with its lowest 54 atoms held, in a cell of 1.15 nm² by 32.5 Å, with a dipole correction. Its k-mesh is 2×2 shifted for structures and 3×3 shifted for energies, which are extrapolated from a Gaussian smearing of 0.2 eV. Each energy had a search for lower electronic states. rev-vdW-DF2's also tested for a magnet, and the other methods have spin only where it found one. In a bond or a structure the slab's atoms are marked (s) and the layer's (l), and z is from the slab's highest atom under the layer alone. Atoms count as bonded within 1.22 times the sum of their covalent radii plus 0.1 Å, and hollows of different stacking aren't told apart. Wavenumbers are with the slab held still, so by the reduced mass the stretch of a bond to one of its atoms is too low, by up to about half where that atom is much the lighter. The layer is held still too, so the stretch of a heavy atom's bond to one of its light atoms can be several times too low. The layer's copies are spectators, and whatever the equation names is added to them. Every structure has that same count, which stay whole on the slab but are arranged anew, and its energy is taken against the layer alone, as its own search arranged it, which needn't be the lowest way. What is added can squeeze the spectators into the rest of a small cell, which can cost more than on a wide face at this coverage. Only a metal atom that is added, bare or in a complex, may bond to spectators, and not if one of its ligands is their like. Any other bond to one counts as another species, and so as another step. Whether such a layer would form, or last at a process's temperature, isn't tested here.", "the_layer_alone_in_rev-vdW-DF2": {"copies_by_their_bonds": {"C to 1 Si": 4, "C to 1 Si (×3)": 2}, "it_rebuilds_the_face": "It moves atoms of the slab by up to about 0.9 Å."}, "known_errors": ["Against 9 binding energies of H, O and small molecules on Ru, Rh and Ir, derived from measurements, the mean absolute error was 0.33 eV (29% of the mean size) in rev-vdW-DF2, 0.49 (43%) in r²SCAN+rVV10, 0.33 (29%) in optB88-vdW and 0.29 (25%) in RPBE. In rev-vdW-DF2, all of them were too strong. RPBE's error is mostly that of NH₃ and two alkanes, which it binds too weakly or not at all. In rev-vdW-DF2, 7 differences between them of over 0.2 eV (0.61 on average) were 25% off, and 100% had the right sign. So rev-vdW-DF2 missed our pass mark (0.2 eV and 25%, with differences under 50% off and 85% right in sign). Trends between faces are barely tested. No measured case had a halogen, a precursor or a large ligand, or was on Mo or a compound.", "That check is of clean faces. Among spectators only two values were checked, water's binding among O on Ru and CO's barrier to burning among O on Rh (with 0.44 of a layer, against the measured 0.5), and the mean absolute error was 0.18 eV (20% of the mean size) in rev-vdW-DF2, 0.33 (37%) in r²SCAN+rVV10, 0.18 (21%) in optB88-vdW and 0.27 (30%) in RPBE. These are too few for a pass.", "A lower arrangement may exist. A fragment that is no step's reactant has seldom had such a start.", "Of 161 random states and tops on covered faces, a search twice as long from another seed found one lower by over 0.1 eV for 29 (18%), by 1.12 eV at most, and only a higher one for 25. It found one for 1 of the 2 that had none.", "In 14 random cases with no spin in the narrower cells, VASP's r²SCAN+rVV10 gave the saddles' heights over their two ends within 0.008 eV of this program's on average (1.0% of their mean size), and 0.04 eV at worst."], "search": "The learned potential PET-MAD relaxed 112 starts, and then 64 changes to the lowest. The starts brought the free molecule down onto the layer or into a hole in it, or took its poses from the clean face, so a lower form may lie behind a barrier. Some were set aside, as a spectator broke up (1 start); it bonded to a spectator (1 start). Another learned potential relaxed the lowest again. DFT relaxed 4 of the proposed structures.", "reaction": "SiH3Cl(g) → SiH3Cl*", "its_energy_eV": {"covered": {"rev-vdW-DF2": -0.31, "r²SCAN+rVV10": -0.31, "optB88-vdW": -0.42, "RPBE": 0.15, "range": "0.57 eV, 192% of their mean size (0.11 eV without RPBE)", "signs": "differ, but only by RPBE's"}, "clean": {"rev-vdW-DF2": -0.29, "r²SCAN+rVV10": -0.3, "optB88-vdW": -0.36, "RPBE": 0.15}}, "rise_from_the_clean_face_eV": {"rev-vdW-DF2": -0.01, "r²SCAN+rVV10": -0.01, "optB88-vdW": -0.06, "RPBE": 0.0, "range": "0.06 eV, of values near zero (0.05 eV without RPBE)", "signs": "too near zero to tell"}, "in_rev-vdW-DF2": {"bonded": "it lies clear of the slab", "bonded_on_the_clean_face": "no bond to the slab", "bonds_to_the_slab_Å": "none, and the nearest contact is 4.42 Å", "own_bonds_Å": {"Si1–H2": 1.49, "Si1–H3": 1.49, "Si1–H4": 1.49, "Si1–Cl5": 2.07}, "bader_charge_e": 0.0, "bader_charges_e": {"Si1": 2.69, "H2": -0.64, "H3": -0.65, "H4": -0.65, "Cl5": -0.76}, "work_function_eV": {"the_layer_alone": 3.99, "with_it": 3.87}, "wavenumbers_cm-1": "18 28 30 44 62 125 518 635 635 909 919 922 2172 2187 2194", "to_the_nearest_spectators_Å": ["Cl5–H(l) 3.03", "Cl5–H(l) 3.11", "Si1–H(l) 3.18"], "structure_Å": "Si1 0.00 0.00 4.91; H2 -0.81 -1.17 4.48; H3 0.13 0.03 6.39; H4 1.34 -0.02 4.27; Cl5 -0.97 1.73 4.31; H(l) -2.34 2.72 1.80; H(l) 0.80 1.48 1.77; H(l) 0.85 -1.57 2.28"}, "notes_on_the_results": {"doubts": ["SiH3Cl*, with the layer, moves an atom of the slab by about 0.92 Å, so it doesn't simply lie on the face as that was cut."]}, "run_times": ["a search for a fragment's layers with the learned potential PET-MAD (196 atoms): 9,263 s on 16 vCPUs (AMD EPYC).", "anneals by molecular dynamics, and relaxations with a learned potential, and not DFT (156 atoms): 119 s on one shared H100.", "relaxations with a learned potential, and not DFT, 2 runs (156 to 161 atoms): 1 to 3 s each on one shared H100.", "rev-vdW-DF2 relaxation of a slab in our DFT code, 8 runs (156 to 161 atoms): 159 to 452 s each on 16 vCPUs (AMD EPYC, Intel Xeon).", "rev-vdW-DF2 single point on a slab in our DFT code, with a search for lower electronic states, 4 runs (156 to 161 atoms): 42 to 478 s each on 16 vCPUs (AMD EPYC).", "a search for a fragment's poses with the learned potential PET-MAD (113 atoms): 447 s on 16 vCPUs (AMD EPYC).", "a search for a fragment's poses among spectators with the learned potential PET-MAD (161 atoms): 2,550 s on 16 vCPUs (Intel Xeon).", "r²SCAN+rVV10 single point on a slab in our DFT code, with a search for lower electronic states, 2 runs (156 to 161 atoms): 487 to 789 s each on 16 vCPUs (Intel Xeon).", "optB88-vdW single point on a slab in our DFT code, with a search for lower electronic states, 2 runs (156 to 161 atoms): 70 to 112 s each on 16 vCPUs (AMD EPYC, Intel Xeon).", "RPBE single point on a slab in our DFT code, with a search for lower electronic states, 2 runs (156 to 161 atoms): 71 to 193 s each on 16 vCPUs (AMD EPYC, Intel Xeon).", "rev-vdW-DF2 force constants of an adsorbate by finite differences in our DFT code (161 atoms): 520 s on 16 vCPUs (AMD EPYC)."]}